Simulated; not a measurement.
{"series": "GaN with 8 In on cation sites, in a cell of 48 formula units, as a film", "what_changes": "the strain", "about": "These values are gathered from the members' own records, and the series may have further members that aren't given here. A pair of members is compared in the methods that have both. The methods disagree on it if two put it in opposite orders, each by more than any stated margin, and it's otherwise too close to tell if one is within that margin. Signs are counted likewise. A percentage is null where the mean size is within the margin. Agreement between methods doesn't show that they're right.", "quantities": [{"quantity": "the wurtzite phase's gap, in eV", "methods_and_checks": ["DFT, from structures that the learned potential PET-MAD proposed. Each semilocal functional has its own relaxations, and any other method is a single point on those of r²SCAN+rVV10. A film is a bulk cell, strained from its own composition's stress-free wurtzite phase. The gap counts a defect's level. The nearest checks against measurements follow. The HSE06 gap, against AlScN, AlBN, AlYN and ZnMgO films: 12% off on 13 values (mark 10%); the changes are 39% off; 7 of 8 go the right way. This missed our marks."], "members": [{"member": "-3%", "r²SCAN+rVV10": 1.8, "r²SCAN": 1.81, "PBEsol": 1.37, "LDA": 1.56, "HSE06": 2.68}, {"member": "-2%", "r²SCAN+rVV10": 1.81, "r²SCAN": 1.81, "PBEsol": 1.37, "LDA": 1.57, "HSE06": 2.68}, {"member": "-1%", "r²SCAN+rVV10": 1.8, "r²SCAN": 1.8, "PBEsol": 1.37, "LDA": 1.56, "HSE06": 2.66}, {"member": "0%", "r²SCAN+rVV10": 1.78, "r²SCAN": 1.77, "PBEsol": 1.34, "LDA": 1.54, "HSE06": 2.63}, {"member": "1%", "r²SCAN+rVV10": 1.72, "r²SCAN": 1.71, "PBEsol": 1.3, "LDA": 1.5, "HSE06": 2.56}, {"member": "2%", "r²SCAN+rVV10": 1.6, "r²SCAN": 1.59, "PBEsol": 1.18, "LDA": 1.39, "HSE06": 2.44}, {"member": "3%", "r²SCAN+rVV10": 1.48, "r²SCAN": 1.47, "PBEsol": 1.07, "LDA": 1.27, "HSE06": 2.31}], "agreement": {"margin": 0.03, "all methods": {"on_each_member's_sign": {"agree": 7, "disagree": 0}, "on_each_pair's_order": {"agree": 15, "disagree": 0, "too_close_to_tell": 6}}, "r²SCAN against r²SCAN+rVV10": {"on_each_member's_sign": {"agree": 7, "disagree": 0}, "on_each_pair's_order": {"agree": 15, "disagree": 0, "too_close_to_tell": 6}, "mean_difference": -0.00429, "mean_absolute_difference_as_percent_of_the_mean_size": 0.4, "mean_absolute_difference_in_changes_between_members_as_percent_of_their_mean_size": 6.1}, "PBEsol against r²SCAN+rVV10": {"on_each_member's_sign": {"agree": 7, "disagree": 0}, "on_each_pair's_order": {"agree": 15, "disagree": 0, "too_close_to_tell": 6}, "mean_difference": -0.427, "mean_absolute_difference_as_percent_of_the_mean_size": 24.9, "mean_absolute_difference_in_changes_between_members_as_percent_of_their_mean_size": 9.5}, "LDA against r²SCAN+rVV10": {"on_each_member's_sign": {"agree": 7, "disagree": 0}, "on_each_pair's_order": {"agree": 15, "disagree": 0, "too_close_to_tell": 6}, "mean_difference": -0.229, "mean_absolute_difference_as_percent_of_the_mean_size": 13.3, "mean_absolute_difference_in_changes_between_members_as_percent_of_their_mean_size": 11.6}, "HSE06 against r²SCAN+rVV10": {"on_each_member's_sign": {"agree": 7, "disagree": 0}, "on_each_pair's_order": {"agree": 15, "disagree": 0, "too_close_to_tell": 6}, "mean_difference": 0.853, "mean_absolute_difference_as_percent_of_the_mean_size": 49.8, "mean_absolute_difference_in_changes_between_members_as_percent_of_their_mean_size": 15.6}}}, {"quantity": "the barrier to uniform reversal by the layered hexagonal structure, in meV per formula unit", "methods_and_checks": ["DFT, from structures that the learned potential PET-MAD proposed. Each semilocal functional has its own relaxations, and any other method is a single point on those of r²SCAN+rVV10. A film is a bulk cell, strained from its own composition's stress-free wurtzite phase. A barrier is its top over the starting state, so it leaves out the larger climb from any lower structure on the way. Barriers have no measured values. The nearest checks against measurements follow, for r²SCAN+rVV10. The steepest slope of a uniform reversal's energy against its polarisation, in stress-free cells, against alloy films' coercive fields: 4.0 times as large on 9 values (mark 50%). This missed our marks. In clamped AlScN it's 6 times. Films switch by nuclei and moving walls. That slope's relative changes, against those of coercive fields: the changes are 39% off; 12 of 14 go the right way. This met our marks."], "members": [{"member": "-3%", "r²SCAN+rVV10": 666.6, "r²SCAN": 638.9, "PBEsol": 627.8, "LDA": 666.6, "HSE06": 644.0}, {"member": "-2%", "r²SCAN+rVV10": 646.5, "r²SCAN": 621.3, "PBEsol": 611.6, "LDA": 648.0, "HSE06": 632.4}, {"member": "-1%", "r²SCAN+rVV10": 601.8, "r²SCAN": 585.9, "PBEsol": 572.4, "LDA": 603.9, "HSE06": 596.6}, {"member": "0%", "r²SCAN+rVV10": 552.3, "r²SCAN": 542.1, "PBEsol": 527.1, "LDA": 554.5, "HSE06": 551.4}, {"member": "1%", "r²SCAN+rVV10": 503.8, "r²SCAN": 498.4, "PBEsol": 481.8, "LDA": 505.6, "HSE06": 506.8}, {"member": "2%", "r²SCAN+rVV10": 457.1, "r²SCAN": 456.0, "PBEsol": 438.1, "LDA": 458.4, "HSE06": 463.5}, {"member": "3%", "r²SCAN+rVV10": 412.1, "r²SCAN": 414.6, "PBEsol": 395.8, "LDA": 413.1, "HSE06": 421.7}], "agreement": {"margin": 2.0, "all methods": {"on_each_member's_sign": {"agree": 7, "disagree": 0}, "on_each_pair's_order": {"agree": 21, "disagree": 0}}, "r²SCAN against r²SCAN+rVV10": {"on_each_member's_sign": {"agree": 7, "disagree": 0}, "on_each_pair's_order": {"agree": 21, "disagree": 0}, "mean_difference": -11.9, "mean_absolute_difference_as_percent_of_the_mean_size": 2.3, "mean_absolute_difference_in_changes_between_members_as_percent_of_their_mean_size": 12.0}, "PBEsol against r²SCAN+rVV10": {"on_each_member's_sign": {"agree": 7, "disagree": 0}, "on_each_pair's_order": {"agree": 21, "disagree": 0}, "mean_difference": -26.5, "mean_absolute_difference_as_percent_of_the_mean_size": 4.8, "mean_absolute_difference_in_changes_between_members_as_percent_of_their_mean_size": 8.6}, "LDA against r²SCAN+rVV10": {"on_each_member's_sign": {"agree": 7, "disagree": 0}, "on_each_pair's_order": {"agree": 21, "disagree": 0}, "mean_difference": 1.41, "mean_absolute_difference_as_percent_of_the_mean_size": 0.3, "mean_absolute_difference_in_changes_between_members_as_percent_of_their_mean_size": 0.7}, "HSE06 against r²SCAN+rVV10": {"on_each_member's_sign": {"agree": 7, "disagree": 0}, "on_each_pair's_order": {"agree": 21, "disagree": 0}, "mean_difference": -3.4, "mean_absolute_difference_as_percent_of_the_mean_size": 1.6, "mean_absolute_difference_in_changes_between_members_as_percent_of_their_mean_size": 11.8}}}, {"quantity": "the barrier on the lowest free path found, in meV per formula unit", "methods_and_checks": ["DFT, from structures that the learned potential PET-MAD proposed. Each semilocal functional has its own relaxations, and any other method is a single point on those of r²SCAN+rVV10. A film is a bulk cell, strained from its own composition's stress-free wurtzite phase. A barrier is its top over the starting state, so it leaves out the larger climb from any lower structure on the way. On a free path the rows of atoms needn't reverse in step, so its barrier depends on the cell's size. The main method is r²SCAN+rVV10. The other methods have only the saddle that is highest in the main one. Barriers have no measured values. The nearest checks against measurements follow, for r²SCAN+rVV10. The steepest slope of a uniform reversal's energy against its polarisation, in stress-free cells, against alloy films' coercive fields: 4.0 times as large on 9 values (mark 50%). This missed our marks. In clamped AlScN it's 6 times. Films switch by nuclei and moving walls. That slope's relative changes, against those of coercive fields: the changes are 39% off; 12 of 14 go the right way. This met our marks."], "members": [{"member": "-3%", "r²SCAN+rVV10": 135.7, "r²SCAN": 127.5, "PBEsol": 126.4, "LDA": 136.0, "HSE06": 124.4}, {"member": "-2%", "r²SCAN+rVV10": 128.9, "r²SCAN": 121.5, "PBEsol": 120.1, "LDA": 129.1, "HSE06": 119.2}, {"member": "-1%", "r²SCAN+rVV10": 123.6, "r²SCAN": 116.7, "PBEsol": 115.3, "LDA": 123.8, "HSE06": 114.6}, {"member": "0%", "r²SCAN+rVV10": 119.7, "r²SCAN": 113.1, "PBEsol": 111.8, "LDA": 119.8, "HSE06": 111.5}, {"member": "1%", "r²SCAN+rVV10": 113.3, "r²SCAN": 107.3, "PBEsol": 105.9, "LDA": 113.3, "HSE06": 105.9}, {"member": "2%", "r²SCAN+rVV10": 107.0, "r²SCAN": 101.6, "PBEsol": 100.1, "LDA": 107.0, "HSE06": 100.3}, {"member": "3%", "r²SCAN+rVV10": 100.7, "r²SCAN": 96.0, "PBEsol": 94.3, "LDA": 100.6, "HSE06": 95.1}], "agreement": {"margin": 2.0, "all methods": {"on_each_member's_sign": {"agree": 7, "disagree": 0}, "on_each_pair's_order": {"agree": 21, "disagree": 0}}, "r²SCAN against r²SCAN+rVV10": {"on_each_member's_sign": {"agree": 7, "disagree": 0}, "on_each_pair's_order": {"agree": 21, "disagree": 0}, "mean_difference": -6.46, "mean_absolute_difference_as_percent_of_the_mean_size": 5.5, "mean_absolute_difference_in_changes_between_members_as_percent_of_their_mean_size": 9.7}, "PBEsol against r²SCAN+rVV10": {"on_each_member's_sign": {"agree": 7, "disagree": 0}, "on_each_pair's_order": {"agree": 21, "disagree": 0}, "mean_difference": -7.86, "mean_absolute_difference_as_percent_of_the_mean_size": 6.6, "mean_absolute_difference_in_changes_between_members_as_percent_of_their_mean_size": 8.4}, "LDA against r²SCAN+rVV10": {"on_each_member's_sign": {"agree": 7, "disagree": 0}, "on_each_pair's_order": {"agree": 21, "disagree": 0}, "mean_difference": 0.1, "mean_absolute_difference_as_percent_of_the_mean_size": 0.1, "mean_absolute_difference_in_changes_between_members_as_percent_of_their_mean_size": 1.1}, "HSE06 against r²SCAN+rVV10": {"on_each_member's_sign": {"agree": 7, "disagree": 0}, "on_each_pair's_order": {"agree": 21, "disagree": 0}, "mean_difference": -8.27, "mean_absolute_difference_as_percent_of_the_mean_size": 7.0, "mean_absolute_difference_in_changes_between_members_as_percent_of_their_mean_size": 15.5}}}, {"quantity": "the polarisation that reverses by the layered hexagonal structure, in μC/cm²", "methods_and_checks": ["DFT, from structures that the learned potential PET-MAD proposed. Each semilocal functional has its own relaxations, and any other method is a single point on those of r²SCAN+rVV10. A film is a bulk cell, strained from its own composition's stress-free wurtzite phase. The nearest checks against measurements follow, for r²SCAN+rVV10. The polarisation, against the remanent one of AlScN, AlBN, AlYN, AlGdN, GaScN and ZnMgO films: 7% off on 15 values (mark 10%); the changes are 37% off; 6 of 6 go the right way. This met our marks."], "members": [{"member": "-3%", "r²SCAN+rVV10": 142.1, "r²SCAN": 141.0, "PBEsol": 141.6, "LDA": 144.8}, {"member": "-2%", "r²SCAN+rVV10": 137.4, "r²SCAN": 136.4, "PBEsol": 137.0, "LDA": 140.1}, {"member": "-1%", "r²SCAN+rVV10": 133.0, "r²SCAN": 132.2, "PBEsol": 132.7, "LDA": 135.5}, {"member": "0%", "r²SCAN+rVV10": 128.8, "r²SCAN": 128.1, "PBEsol": 128.6, "LDA": 131.3}, {"member": "1%", "r²SCAN+rVV10": 124.9, "r²SCAN": 124.3, "PBEsol": 124.7, "LDA": 127.3}, {"member": "2%", "r²SCAN+rVV10": 121.2, "r²SCAN": 120.8, "PBEsol": 121.1, "LDA": 123.5}, {"member": "3%", "r²SCAN+rVV10": 117.7, "r²SCAN": 117.4, "PBEsol": 117.7, "LDA": 119.9}], "agreement": {"margin": 0.3, "all methods": {"on_each_member's_sign": {"agree": 7, "disagree": 0}, "on_each_pair's_order": {"agree": 21, "disagree": 0}}, "r²SCAN against r²SCAN+rVV10": {"on_each_member's_sign": {"agree": 7, "disagree": 0}, "on_each_pair's_order": {"agree": 21, "disagree": 0}, "mean_difference": -0.7, "mean_absolute_difference_as_percent_of_the_mean_size": 0.5, "mean_absolute_difference_in_changes_between_members_as_percent_of_their_mean_size": 3.3}, "PBEsol against r²SCAN+rVV10": {"on_each_member's_sign": {"agree": 7, "disagree": 0}, "on_each_pair's_order": {"agree": 21, "disagree": 0}, "mean_difference": -0.243, "mean_absolute_difference_as_percent_of_the_mean_size": 0.2, "mean_absolute_difference_in_changes_between_members_as_percent_of_their_mean_size": 1.9}, "LDA against r²SCAN+rVV10": {"on_each_member's_sign": {"agree": 7, "disagree": 0}, "on_each_pair's_order": {"agree": 21, "disagree": 0}, "mean_difference": 2.47, "mean_absolute_difference_as_percent_of_the_mean_size": 1.9, "mean_absolute_difference_in_changes_between_members_as_percent_of_their_mean_size": 2.1}}}]}